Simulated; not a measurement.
{"formula": "V3Cr", "space_group": "R-3m", "property": "plasma frequency and Fermi velocity", "method": {"name": "r²SCAN", "program": "The DFT code and BoltzTraP2 26.3.1", "known_error": "In our tests on 28 metals, its plasma frequencies missed the measured ones by 13% in the median and were mostly too high, most of all in the magnets Fe and FeSn, at 1.7 and 2.6 times the measured."}, "notes": ["BoltzTraP2 interpolated the bands from 1513 irreducible k-points. The sums over the Fermi surface are at 300 K, without spin–orbit coupling. The plasma frequency is Drude's, unscreened. All electrons are taken to have one mean free path λ, which isn't calculated. Correlations that make electrons heavier are left out.", "These are the figures of the magnetic order that is given, and can change much with that order.", "The remaining notes are on the crystal's structure and ground state.", "r²SCAN puts the magnetic metals Cr, Fe and Co too low in energy beside many of their compounds, so one that has been made can seem unstable, most of all where that element is among its competing phases.", "r²SCAN can give a metal moments that are too large, or that the real one lacks, and can choose the wrong order."], "caution": "The crystal's structure or ground state is in some doubt; see the notes after the results.", "structure": {"cell": {"a": 4.081, "c": 10.854}, "sites": [["V", "3a", 0, 0, 0], ["V", "6c", 0, 0, 0.2508], ["Cr", "3b", 0, 0, 0.5]], "relaxed_in": "r²SCAN", "starting_structure": "a calculated one from the Alexandria database"}, "values": {"plasma_frequency_eV": 4.42, "rms_fermi_velocity_1e5_m_per_s": 3.46, "resistivity_times_mean_free_path_1e-16_ohm_m2": 9.51, "lowest_plasma_frequency_eV": 4.13, "highest_plasma_frequency_eV": 4.94, "resistivity_times_mean_free_path_along_best_axis_1e-16_ohm_m2": 7.88, "resistivity_times_mean_free_path_along_worst_axis_1e-16_ohm_m2": 10.6}, "ground_state": {"method": "r²SCAN", "program": "dft", "energy_above_hull_meV_per_atom": 13, "magnetic_order": "antiferromagnetic"}, "notes_on_the_results": {"notes": ["The plasma frequency is 4.13 eV in the ab plane and 4.94 along c, with a root mean square of 4.42. On their own k-mesh, these sums have 0.82 states per eV and atom at the Fermi level.", "The resistivity times λ is 10.6 × 10⁻¹⁶ Ω m² in the ab plane and 7.88 along c, with a harmonic mean of 9.51.", "The remaining notes are on the crystal's structure and ground state.", "The crystal's relaxation began in space group Fm-3m with 4 atoms in the primitive cell, and didn't keep that symmetry.", "Against the structure on which the magnetic orders were first compared, the lowest one's relaxation strains the crystal by up to 6.1%."]}, "run_times": {"this_property": ["r²SCAN single point with band energies, 8 runs (8 atoms, 2,048 k-points, spin-polarised): from 19 s (bands at 98 k-points) to 34 s (bands at 564 k-points) on 16 vCPUs (AMD EPYC), summing to 3.6 min.", "BoltzTraP2, band interpolation and Boltzmann transport, 4 runs (8 atoms, 14 bands): from 8 s (98 irreducible k-points) to 21 s (1,513 irreducible k-points) on 4 vCPUs (AMD EPYC), summing to 49 s.", "Together these used 62 vCPU-minutes."]}}